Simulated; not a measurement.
{"formula": "BaAl2Cl8", "space_group": "P2/c", "property": "Bader charges", "method": {"name": "r²SCAN+rVV10, with Bader's analysis of the density", "program": "our DFT code", "known_error": "In our tests on over 100 crystals, our DFT code's and VASP's mean charges of an element differed by 0.01 e in the median, and by about 0.3 e at most, in perchlorates, where our DFT code's match a calculation with all the electrons."}, "notes": ["A Bader charge is not an oxidation state: in a salt it's usually smaller, and in an alloy it also counts how the atoms share the space.", "Our own script averages the atoms' charges, and gives any maximum of the density on a bond between two like atoms of a non-metal or metalloid to those atoms.", "The remaining notes are on the crystal's structure and ground state.", "The gap of a halide in r²SCAN+rVV10 is typically 25 to 35% too narrow, by our tests."], "caution": "The crystal's structure or ground state is in some doubt; see the notes after the results.", "values": {"mean_charges_e": {"Ba": 1.64, "Al": 2.46, "Cl": -0.82}, "mean_basin_volumes_Å3": {"Ba": 26.4, "Al": 4.5, "Cl": 34.7}}, "structure": {"cell": {"a": 7.541, "b": 7.114, "c": 12.41, "beta": 102.79}, "sites": [["Ba", "2e", 0, 0.1405, 0.25], ["Al", "4g", 0.2114, 0.2807, 0.947], ["Cl", "4g", 0.0728, 0.208, 0.602], ["Cl", "4g", 0.2602, 0.4441, 0.3897], ["Cl", "4g", 0.2929, 0.28, 0.1239], ["Cl", "4g", 0.3554, 0.0749, 0.8734]], "relaxed_in": "r²SCAN+rVV10", "starting_structure": "a calculated one from the Materials Project"}, "ground_state": {"method": "r²SCAN+rVV10", "program": "our DFT code", "energy_above_hull_meV_per_atom": 0, "magnetic_order": "none"}, "notes_on_the_results": {"notes": ["The basins leave out 4% of the cell, where the density is under 0.001 electrons per bohr³.", "The remaining notes are on the crystal's structure and ground state.", "Learned potentials relaxed some other structures of this formula and put them higher, and DFT didn't calculate them, so one may still be lower."]}, "run_times": {"this_property": ["Our DFT code, r²SCAN+rVV10 single point with Bader charges (22 atoms, 60 k-points): 17 s on 16 vCPUs (AMD EPYC)."]}}